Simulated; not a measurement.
{"formula": "CaHfTi2O7", "space_group": "P-1", "property": "point defect", "of": {"defect": "Ti vacancy", "site": ["Ti", "2i", 0.0838, 0.4774, 0.2531]}, "method": {"name": "HSE06 supercell at one k-point, with the atoms held where r²SCAN left them after a search in PBEsol, and corrected for its size", "program": "VASP 6.6.1, with our DFT code for the band gap and the permittivities, and pydefect 0.10.1 for the correction"}, "notes": ["At a charge of −2 or above, the vacancy's holes can bond the anions around it in many ways. So further starting structures brought those anions together, or moved one towards the empty site. The most promising new structures, if any, were also relaxed in r²SCAN, and count where it finds them clearly lower. A still lower one isn't ruled out.", "Only the nearest neighbours are listed, so longer bonds may be left out.", "The remaining notes are on the crystal's structure and ground state.", "In a wide-gap oxide of Ti, V, Nb, Ta, Mo or W, the gap in r²SCAN is typically 0 to 15% below the measured edge of absorption, by our tests."], "caution": "Some of these results are doubtful; see the notes after them.", "values": {"host_band_gap_eV": 4.63, "stable_charges": null, "transition_levels": [{"charges": "+4/+3", "above_valence_band_eV": 0.67, "below_conduction_band_eV": 3.97}, {"charges": "+3/+1", "above_valence_band_eV": null, "below_conduction_band_eV": null}, {"charges": "+1/0", "above_valence_band_eV": 1.61, "below_conduction_band_eV": 3.02}, {"charges": "0/-1", "above_valence_band_eV": 1.84, "below_conduction_band_eV": 2.79}, {"charges": "-1/-4", "above_valence_band_eV": 1.87, "below_conduction_band_eV": 2.77}]}, "structure": {"cell": {"a": 7.188, "b": 7.216, "c": 11.335, "alpha": 81.03, "beta": 80.87, "gamma": 60.64}, "sites": [["Ca", "2i", 0.0002, 0.2451, 0.0095], ["Ca", "2i", 0.2527, 0.4995, 0.4998], ["Hf", "2i", 0.2544, 0.9989, 0.4756], ["Hf", "2i", 0.4993, 0.7551, 0.9739], ["Ti", "2i", 0.0838, 0.4774, 0.2531], ["Ti", "2i", 0.1272, 0.8768, 0.2454], ["Ti", "2i", 0.3589, 0.6341, 0.7475], ["Ti", "2i", 0.374, 0.1287, 0.7515], ["O", "2i", 0.0381, 0.882, 0.4178], ["O", "2i", 0.0666, 0.2226, 0.7858], ["O", "2i", 0.0775, 0.838, 0.7825], ["O", "2i", 0.1111, 0.3256, 0.4015], ["O", "2i", 0.1655, 0.3927, 0.1032], ["O", "2i", 0.2111, 0.8764, 0.0706], ["O", "2i", 0.2444, 0.4458, 0.7219], ["O", "2i", 0.2991, 0.5553, 0.2784], ["O", "2i", 0.3397, 0.9248, 0.2933], ["O", "2i", 0.3774, 0.1166, 0.5823], ["O", "2i", 0.3798, 0.705, 0.5734], ["O", "2i", 0.3808, 0.1247, 0.9207], ["O", "2i", 0.3841, 0.5344, 0.9163], ["O", "2i", 0.4438, 0.8353, 0.792]], "relaxed_in": "r²SCAN", "starting_structure": "a guess, made by putting other elements into another crystal's structure, and relaxing or resizing it with learned potentials"}, "ground_state": {"method": "r²SCAN", "program": "our DFT code", "energy_above_hull_meV_per_atom": 0, "magnetic_order": "none"}, "notes_on_the_results": {"notes": ["Charges from +4 to −4 were calculated, in a supercell of 132 atoms whose images lie 12.4 Å apart. There, at one mean-value k-point, away from Γ, VASP relaxed 85 defect structures with PBEsol, and then, with r²SCAN, the best at each charge that the defect held. A relaxation stops, often at its first step in the second functional, once it is predicted to gain under 4 meV more in the first or 8 meV in the second, and that gain is counted. One that runs out of steps may have up to 50 meV left. The size correction (after Kumagai and Oba) uses a static permittivity of 37 to 56 by axis. Of three sites it is on the one that is lowest at a charge of −4, by 0.93 and 1.63 eV in PBEsol. Its other charges were started only there, and on another site its levels may differ. Of the four sites that Ti has, only three were calculated.", "VASP then ran HSE06 on nine of the defect's structures and on the perfect cell, with the atoms held. Those are the states that were stable in r²SCAN or might become so, and the hybrid hasn't tested any other charge. The valence-band top is the perfect cell's highest level, moved by r²SCAN's step from its k-point to the true top, and the gap of 4.6 eV is HSE06's by our DFT code. These values leave out spin–orbit coupling, which hardly changes the ground state's gap.", "The study in r²SCAN has these doubts. The closed shell at a charge of +2 came out unstable beside a stable open one, from whose structure it wasn't started. So a lower form or spin of it may have been missed, and its energy and levels aren't settled. The hybrid ran only on its structures, so a level beside a charge of +2 isn't settled here either.", "A hybrid can put a charge's structures and spins in another order than r²SCAN does, and tends to favour bonds between anions. So any other one that r²SCAN had relaxed was to be repeated too, if by r²SCAN's differences of energy it would come within 0.2 eV of being stable in HSE06, or within 0.8 eV where it has more such bonds than r²SCAN's choice. That added two runs, at a charge of 0 and −2. For the charge of 0, a state with one more such bond and no unpaired electron lies 0.14 eV below the first one that HSE06 ran, and takes its place. r²SCAN had put it 0.14 eV above its own choice.", "As the Fermi level rises through the gap, the defect's charge seems to go from +4 to +3, then +1, then 0, then −1, then −4. (+4/+3) lies 0.67 eV above the valence-band top and 3.97 eV below the conduction-band bottom. (+3/+1) isn't settled, and came out 1.48 eV above the valence-band top and 3.15 eV below the conduction-band bottom. It takes more than one electron at once (negative U), and there the charge +2 lies 0.46 eV higher. (+1/0) lies 1.61 eV above the valence-band top and 3.02 eV below the conduction-band bottom. (0/−1) lies 1.84 eV above the valence-band top and 2.79 eV below the conduction-band bottom. (−1/−4) lies 1.87 eV above the valence-band top and 2.77 eV below the conduction-band bottom. It takes more than one electron at once (negative U), and there the charge −2 lies 0.23 eV higher and −3 lies 0.02 eV higher.", "Counting from the valence-band top, the study from r²SCAN's energies, in the same gap, has (+4/+3) at 0.57 eV; (+3/+1) at 1.30 eV; (+1/0) at 1.46 eV; (0/−3) at 1.76 eV; (−3/−4) at 1.78 eV. Not all of that study's levels are settled.", "At a charge of −4, its 5 nearest O (at first 1.81 to 2.12 Å away) move by up to 0.5 Å outwards. At a charge of −1, with one unpaired electron and 68% of the atoms' spin on one O, one O atom nearby moves 1.5 Å, and then has 1 O at 1.36 Å. At a charge of 0, one O atom nearby moves 2.1 Å, into the empty site, and then has 2 O at 1.47 Å. At a charge of +1, with one unpaired electron and 74% of the atoms' spin on two O, one O atom nearby moves 2.1 Å, into the empty site, and then has 2 O at 1.37 Å. At a charge of +3, with one unpaired electron and 82% of the atoms' spin on two O, one O atom nearby moves 1.5 Å towards the site, and then has 2 O at 1.33 to 1.42 Å, while 2 other O atoms move 0.8 to 0.9 Å, and 5 atoms have between them formed 3 O–O bonds of 1.33 to 1.50 Å. At a charge of +4, one O atom nearby moves 1.8 Å, into the empty site, and then has 2 O at 1.33 to 1.45 Å, while one other O atom moves 1.3 Å, and 5 atoms have between them formed 3 O–O bonds of 1.33 to 1.50 Å.", "At a charge of +3, HSE06 leaves a force of 1.3 eV/Å, net of any in the perfect cell, on an atom, so that state might gain up to some tenths of an eV by relaxing.", "The charge 0 is stable by only 0.11 eV, which is within this method's error, so it may not be stable at all. In the study in r²SCAN, the last hole at a charge of +4 is bound hardly more deeply, if at all, than one that traps itself in the perfect crystal, which gains 0.81 eV with its self-interaction avoided. So it may belong or pass to the host, and that charge may not be stable. In such a compound of Ti, HSE06's gap may be too wide as well as too narrow, and the levels' depths err with it."], "on_the_method": {"known_error": "This sort of defect wasn't checked systematically, but donors' levels deeper than 0.1 eV were 0.3 eV from measured ones on average, and anion vacancies' 0.5 eV."}}, "run_times": {"this_property": ["Our DFT code, r²SCAN single point (44 atoms, 24 k-points): 7 s on 16 vCPUs (AMD EPYC).", "Our DFT code, HSE06 single point with band energies (44 atoms, 12 k-points, bands at 5 k-points): 4.2 min on 16 vCPUs (AMD EPYC).", "Our DFT code, r²SCAN single point with band energies (44 atoms, 48 k-points, bands at 4 k-points): 13 s on 16 vCPUs (AMD EPYC).", "Our DFT code, r²SCAN DFPT Γ-point phonons, permittivity and Born charges with their ground state (44 atoms, 24 k-points, further k-points of its own for the field's response): 12 min on 16 vCPUs (Intel Xeon).", "pydefect, finite-size charge corrections, 91 runs: 1 to 4 s each on 4 vCPUs, summing to 3.3 min.", "Its runs, timed or not, include those on the perfect crystal, and the semilocal search for the defect's structures."]}}